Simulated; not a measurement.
{"material": "amorphous Ta₈₀Hf₂₀ oxide", "family": "amorphous high-κ oxides", "design": {"base": "Ta", "second": "Hf", "second_percent": 20, "third": null, "third_percent": 0, "fourth": null, "fourth_percent": 0, "nitrogen": 0}, "nominal_atomic_percent": {"Hf": 5.88, "O": 70.59, "Ta": 23.53}, "method": "One cell of this glass, which learned potentials quenched from the melt and DFT then relaxed. One cell's values scatter about the glass's. Springs kept the hot anions from pairing. So fast a quench leaves more disorder than a real glass has, and the composition may really crystallise or unmix. VASP then calculated the cells in r²SCAN+rVV10 at one k-point, without spin. A cell counts as relaxed if no force is over 0.15 eV/Å. A learned potential proposes how the ions follow a strain or a field, and directions in which it slides are pinned. That can leave one cell's modulus a fifth too high. The moduli are Voigt's averages, an upper bound. Neighbours are counted within 1.32 times the cation's usual distance to its three nearest anions, and their means are over the cations. The mean bond length averages each kind of bond's median. The formation energy is from the elements' crystals and molecules, whose runs had their own cutoff and k-meshes, with no correction. The electrons' responses are plain r²SCAN's. The spectrum is of independent electrons on a finer mesh, with the empty bands raised by HSE06's shift. Tauc's line is fitted where α is 30,000 to 200,000 per cm, and no gap is given where it ends well below the cells' lowest transitions. The index is at 633 nm, from ε∞ in a finite field, with that spectrum's dispersion.", "check_against_measurements": {"summary": "Against measurements on dense films and bulk glasses of oxides and oxynitrides, this method's mean error, and its root-mean-square error in a change, were: density 1% low and 5% (45 cases); Young's modulus 18% low and 21% (29 cases); index 1% high and 3% (34 cases); dielectric constant κ 3% low and 37% (76 cases); Tauc gap 13% low and 23% (31 cases, and 1 with no value). Over amorphous materials of all sorts, they were 1% high and 2% for 50 bond lengths, and 1% high and 13% for 53 coordination numbers. No formation energy or thermal conductivity was compared.", "properties": {"density": {"bar": "met", "least_change_taken_as_resolved": "12%"}, "Young's modulus": {"bar": "missed, with an error in a change of 21% (23% among films), against a bar of 11% and 64% for predicting no change", "least_change_taken_as_resolved": "26%"}, "refractive index": {"bar": "missed, with an error in a change of 4.1% among films, against a bar of 3.5% and 19% for predicting no change", "least_change_taken_as_resolved": "7%"}, "dielectric constant κ": {"bar": "missed, with an error in a change of 37% (45% among films), against a bar of 15% and 90% for predicting no change", "least_change_taken_as_resolved": "57%"}, "Tauc gap": {"bar": "missed, with an error in a change of 23%, against a bar of 9% and 39% for predicting no change", "least_change_taken_as_resolved": "26%"}, "mean bond length": {"bar": "missed, with an error in a change of 2.7% among films, against a bar of 2% and 22% for predicting no change", "least_change_taken_as_resolved": "4%"}, "mean coordination number": {"bar": "missed, with an error in a change of 13% (15% among films), against a bar of 10% and 69% for predicting no change", "least_change_taken_as_resolved": "17%"}}}, "atoms_in_the_cell": {"Hf": 6, "O": 72, "Ta": 24}, "density_g_per_cm3": 7.787, "youngs_modulus_gpa": 96.033, "mean_coordination": 5.733, "mean_bond_length_angstrom": 1.987, "formation_energy_ev_per_atom": -3.143, "bulk_modulus_gpa": 75.922, "shear_modulus_gpa": 37.246, "failures": [], "structure_from_the_learned_potential": {"cubic_cell_side_angstrom": 11.248, "positions_angstrom": {"Hf": [[3.392, 8.605, 10.247], [4.908, 0.319, 6.636], [7.538, 4.297, 11.025], [8.863, 11.009, 2.664], [4.063, 5.759, 5.224], [6.449, 3.23, 5.591]], "O": [[0.526, 7.546, 7.881], [9.855, 0.484, 4.453], [8.125, 4.193, 6.443], [3.94, 3.37, 2.102], [0.418, 2.056, 0.378], [2.684, 6.451, 3.749], [5.021, 1.218, 8.492], [0.483, 6.191, 2.382], [0.444, 2.28, 5.531], [10.242, 2.593, 9.705], [5.217, 1.341, 0.16], [9.558, 11.215, 0.444], [10.432, 7.305, 0.261], [4.783, 1.066, 2.903], [4.675, 2.03, 5.31], [1.241, 4.628, 8.815], [4.988, 9.787, 7.66], [2.634, 5.611, 0.967], [2.884, 0.251, 6.739], [1.787, 7.176, 10.258], [2.726, 3.19, 10.719], [9.215, 3.715, 0.97], [6.908, 1.043, 6.377], [6.774, 4.011, 1.791], [0.625, 9.56, 0.523], [8.017, 8.847, 0.144], [2.436, 5.857, 6.503], [8.856, 5.092, 9.707], [9.77, 3.192, 4.225], [8.322, 5.211, 3.408], [4.988, 9.354, 2.634], [6.815, 6.003, 8.4], [10.032, 9.241, 9.601], [7.531, 6.2, 0.72], [2.229, 9.077, 3.315], [9.228, 7.203, 7.472], [6.624, 8.27, 6.112], [4.953, 6.426, 2.092], [0.064, 5.012, 5.123], [9.434, 1.774, 6.711], [3.346, 7.841, 8.308], [7.842, 2.167, 10.934], [3.616, 5.37, 9.111], [7.313, 2.399, 3.949], [5.099, 3.787, 7.07], [7.156, 11.124, 9.699], [5.182, 10.407, 5.049], [0.277, 4.692, 11.147], [7.152, 7.75, 3.202], [5.047, 9.903, 11.131], [7.027, 11.08, 1.817], [0.378, 10.219, 7.504], [5.65, 4.706, 4.523], [7.792, 10.349, 4.38], [2.573, 10.287, 9.544], [0.727, 3.419, 2.877], [7.246, 8.638, 8.58], [5.302, 7.89, 9.815], [9.125, 10.021, 6.885], [3.016, 8.337, 1.01], [9.679, 9.278, 2.243], [0.327, 0.112, 2.674], [6.57, 3.374, 9.216], [2.868, 4.08, 4.458], [4.945, 6.344, 6.962], [5.405, 4.711, 10.807], [2.1, 1.405, 3.804], [4.695, 7.636, 4.505], [10.351, 4.593, 7.521], [3.093, 11.11, 1.327], [1.336, 1.673, 8.768], [9.562, 1.724, 2.298]], "Ta": [[0.099, 1.791, 3.693], [0.846, 3.146, 9.955], [6.714, 9.343, 10.214], [10.325, 8.771, 7.892], [1.215, 5.062, 3.728], [5.301, 4.843, 8.556], [8.595, 0.246, 5.912], [3.71, 7.819, 2.72], [8.372, 3.449, 2.771], [9.796, 1.877, 0.196], [8.685, 5.482, 7.922], [6.243, 8.997, 4.457], [5.159, 11.107, 1.55], [1.647, 10.213, 1.956], [0.799, 6.298, 0.468], [1.789, 11.227, 8.16], [6.852, 6.077, 2.391], [5.544, 8.022, 7.769], [10.232, 3.421, 6.065], [9.959, 9.118, 0.387], [2.038, 6.331, 8.224], [3.644, 2.372, 3.756], [6.225, 1.516, 9.872], [3.79, 4.268, 0.498]]}}, "structure_relaxed_by_dft": {"cubic_cell_side_angstrom": 11.187, "positions_angstrom": {"Hf": [[3.345, 8.616, 10.21], [4.859, 0.369, 6.645], [7.539, 4.345, 10.978], [8.853, 10.922, 2.647], [4.096, 5.673, 5.246], [6.442, 3.213, 5.507]], "O": [[0.512, 7.503, 7.824], [9.811, 0.459, 4.445], [8.074, 4.187, 6.382], [3.834, 3.314, 2.083], [0.412, 2.01, 0.326], [2.717, 6.361, 3.761], [4.881, 1.372, 8.454], [0.534, 6.142, 2.372], [0.482, 2.215, 5.544], [10.144, 2.585, 9.617], [5.171, 1.396, 0.175], [9.5, 11.118, 0.421], [10.354, 7.205, 0.229], [4.823, 1.086, 2.916], [4.655, 2.045, 5.28], [1.264, 4.635, 8.759], [5.018, 9.834, 7.737], [2.663, 5.54, 0.875], [2.852, 0.239, 6.638], [1.782, 7.165, 10.193], [2.697, 3.085, 10.587], [9.202, 3.699, 0.956], [6.838, 1.121, 6.389], [6.749, 3.903, 1.82], [0.62, 9.47, 0.52], [7.956, 8.778, 0.169], [2.455, 5.835, 6.473], [8.841, 5.14, 9.67], [9.772, 3.113, 4.205], [8.353, 5.137, 3.417], [4.989, 9.312, 2.643], [6.769, 6.02, 8.39], [9.983, 9.185, 9.532], [7.441, 6.124, 0.82], [2.214, 9.013, 3.375], [9.159, 7.157, 7.341], [6.597, 8.301, 6.138], [4.907, 6.395, 2.095], [0.072, 4.98, 5.112], [9.38, 1.761, 6.689], [3.349, 7.859, 8.267], [7.765, 2.207, 10.86], [3.641, 5.372, 9.108], [7.347, 2.301, 3.968], [4.987, 3.962, 6.815], [7.051, 11.118, 9.61], [5.116, 10.364, 5.075], [0.278, 4.637, 11.089], [7.117, 7.644, 3.297], [4.956, 9.897, 11.071], [7.017, 10.998, 1.753], [0.332, 10.154, 7.351], [5.745, 4.758, 4.353], [7.713, 10.326, 4.336], [2.489, 10.264, 9.463], [0.778, 3.353, 2.867], [7.244, 8.592, 8.602], [5.266, 7.876, 9.822], [8.984, 9.998, 6.874], [2.949, 8.313, 1.05], [9.623, 9.17, 2.244], [0.262, 0.054, 2.632], [6.609, 3.389, 8.985], [2.882, 4.014, 4.482], [4.941, 6.39, 6.939], [5.42, 4.545, 10.706], [2.086, 1.262, 3.795], [4.664, 7.595, 4.532], [10.296, 4.544, 7.519], [3.072, 11.072, 1.382], [1.249, 1.692, 8.603], [9.541, 1.696, 2.265]], "Ta": [[0.111, 1.72, 3.692], [0.821, 3.125, 9.851], [6.658, 9.329, 10.199], [10.233, 8.732, 7.805], [1.24, 5.0, 3.724], [5.286, 4.824, 8.448], [8.495, 0.271, 5.872], [3.689, 7.78, 2.76], [8.372, 3.392, 2.746], [9.727, 1.847, 0.164], [8.636, 5.451, 7.865], [6.19, 8.965, 4.458], [5.142, 11.078, 1.539], [1.648, 10.111, 1.971], [0.812, 6.254, 0.46], [1.725, 11.173, 8.041], [6.763, 5.964, 2.524], [5.518, 8.033, 7.778], [10.222, 3.378, 6.047], [9.902, 9.025, 0.377], [2.029, 6.336, 8.188], [3.588, 2.312, 3.732], [6.165, 1.582, 9.798], [3.772, 4.153, 0.433]]}}, "run_times": ["melt and quench on the learned potential PET-MAD-S 1.6 (with VASP's single points, to correct its pressure), 6 runs (102 atoms): 7,926 to 8,830 s each on 4 vCPUs (AMD EPYC).", "r²SCAN+rVV10 relaxation in VASP, 6 runs (102 atoms): 422 to 2,785 s each on 16 vCPUs (AMD EPYC, Intel Xeon).", "r²SCAN response to a field in VASP, 4 runs (102 atoms): 1,777 to 3,936 s each on 16 vCPUs (AMD EPYC, Intel Xeon).", "r²SCAN+rVV10 force constants in VASP, 4 runs (102 atoms): 563 to 966 s each on 16 vCPUs (AMD EPYC).", "r²SCAN+rVV10 elastic constants in VASP, 6 runs (102 atoms): 914 to 1,837 s each on 16 vCPUs (AMD EPYC).", "HSE06 levels in VASP, 4 runs (102 atoms): 333 to 420 s each on 16 vCPUs (AMD EPYC).", "r²SCAN optical spectrum in VASP, 4 runs (102 atoms): 875 to 1,148 s each on 16 vCPUs (AMD EPYC)."]}